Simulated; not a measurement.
{"formula": "TiSnNbO6", "space_group": "P-31c", "property": "Bader charges", "method": {"name": "r²SCAN+U (U = 1.4 eV on Ti), with Bader's analysis of the density", "program": "our DFT code", "known_error": "In our tests on over 100 crystals, our DFT code's and VASP's mean charges of an element differed by 0.01 e in the median, and by about 0.3 e at most, in perchlorates, where our DFT code's match a calculation with all the electrons."}, "notes": ["A Bader charge is not an oxidation state: in a salt it's usually smaller, and in an alloy it also counts how the atoms share the space.", "Our own script averages the atoms' charges, and gives any maximum of the density on a bond between two like atoms of a non-metal or metalloid to those atoms.", "Electrons between the atoms, as in an electride, count as an atom's unless the density has a maximum there.", "The values leave out spin–orbit coupling."], "caution": "The crystal's structure or ground state is in some doubt; see the notes after the results.", "values": {"mean_charges_e": {"Ti": 2.29, "Sn": 2.43, "Nb": 2.74, "O": -1.24}, "mean_basin_volumes_Å3": {"Ti": 7.0, "Sn": 11.2, "Nb": 9.2, "O": 12.6}}, "structure": {"cell": {"a": 5.108, "c": 9.145}, "sites": [["Ti", "2c", "1/3", "2/3", 0.25], ["Sn", "2b", 0, 0, 0], ["Nb", "2d", "2/3", "1/3", 0.25], ["O", "12i", 0.0031, 0.3475, 0.1313]], "relaxed_in": "r²SCAN+U (U = 1.4 eV on Ti)", "starting_structure": "a calculated one from the Alexandria database"}, "ground_state": {"method": "r²SCAN+U", "program": "our DFT code", "energy_above_hull_meV_per_atom": 108, "magnetic_order": "none"}, "notes_on_the_results": {"notes": ["The remaining notes are on the crystal's structure and ground state.", "The crystal comes out as a metal with its U, which suits insulators: a U favours moments, and an order of charges or orbitals that would open a gap can be missed."]}, "run_times": {"this_property": ["Our DFT code, r²SCAN+U single point with Bader charges (18 atoms, 600 k-points): 17 s on 16 vCPUs (AMD EPYC)."]}}